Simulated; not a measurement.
{"formula": "Hf3CSe3", "space_group": "P2_1/m", "property": "Bader charges", "method": {"name": "r²SCAN, with Bader's analysis of the density", "program": "our DFT code", "known_error": "In our tests on over 100 crystals, our DFT code's and VASP's mean charges of an element differed by 0.01 e in the median, and by about 0.3 e at most, in perchlorates, where our DFT code's match a calculation with all the electrons."}, "notes": ["Sites are numbered by element in the order of the structure's list, and are given only where an element's atoms differ by 0.05 e or more.", "A Bader charge is not an oxidation state: in a salt it's usually smaller, and in an alloy it also counts how the atoms share the space.", "Our own script averages the atoms' charges, and gives any maximum of the density on a bond between two like atoms of a non-metal or metalloid to those atoms.", "Electrons between the atoms, as in an electride, count as an atom's unless the density has a maximum there.", "The values leave out spin–orbit coupling."], "structure": {"cell": {"a": 7.443, "b": 3.553, "c": 10.285, "beta": 90.93}, "sites": [["Hf", "2e", 0.0946, 0.25, 0.3929], ["Hf", "2e", 0.1172, 0.25, 0.8415], ["Hf", "2e", 0.6818, 0.25, 0.3795], ["C", "2e", 0.119, 0.25, 0.6217], ["Se", "2e", 0.141, 0.25, 0.1267], ["Se", "2e", 0.6199, 0.25, 0.6317], ["Se", "2e", 0.6256, 0.25, 0.1272]], "relaxed_in": "r²SCAN", "starting_structure": "a calculated one from the Alexandria database"}, "values": {"mean_charges_e": {"Hf": 1.89, "C": -2.31, "Se": -1.12}, "charges_of_unlike_sites_e": {"Hf1": 1.81, "Hf2": 1.96, "Hf3": 1.89, "Se1": -1.12, "Se2": -1.22, "Se3": -1.02}, "mean_basin_volumes_Å3": {"Hf": 13.0, "C": 15.5, "Se": 27.2}}, "ground_state": {"method": "r²SCAN", "program": "our DFT code", "energy_above_hull_meV_per_atom": 29, "magnetic_order": "none"}, "run_times": {"this_property": ["Our DFT code, r²SCAN single point with Bader charges (14 atoms, 336 k-points): 48 s on 16 vCPUs (Intel Xeon)."]}}